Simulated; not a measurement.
{"material": "amorphous SiO₂/largely crystalline HfO₂ with an oxide layer of 75% Rb and 25% Ge", "family": "dipole layers between amorphous silica and largely crystalline hafnia", "design": {"dopant": "Rb", "codopant": "Ge", "share": 25}, "added_cations_1e14_per_cm2": {"Ge": 1.81, "Rb": 5.44}, "method": "Learned potentials made this structure. NEP89 quenched the two films, and PET-MAD relaxed them, and then, with every mass set to 25 u, melted the middle of the stack at 5000 K, held it at 3200 K for 4.5 ps, cooled it to 1400 K in 9 ps and then to 100 K, and relaxed it. r²SCAN at 500 eV (PAW, Γ point, dipole correction) then relaxed it for up to 12 steps, towards 0.12 eV/Å. Atoms tagged 0 stayed where the potentials put them, and those tagged 2 moved as one body. The undoped stacks' and crystalline oxides' values were calculated beforehand in the DFT code, with the same PAW files. A threshold shift is the vacuum step of a blank, which is the same stack with a layer of HfO₂, less this stack's.", "check_against_measurements": "This method missed its check: for six elements, differences between mean shifts were 0.32 V off, where 0.25 was allowed and predicting no change gives 0.44. That supports a large change's direction, and not its size. The other quantities are unchecked. No measured shift was compared for Ge. No measured shift was compared for Rb.", "limits": "There is no silicon channel, gate metal or fixed charge, and the layer was put at the interface by hand. The potentials have no explicit long-range electrostatics. PET-MAD's energies favour large dipoles more than r²SCAN's do, so it probably exaggerates differences between layers. The slab's free faces can set its gap. The melt's height is fixed by an assumed volume for each oxide, which the added thickness mostly repeats.", "note": "This is one small glass. Its step scatters from glass to glass by 0.6 to 1.2 V, depending on the layer, so only the mean of many is a prediction. A state's shares are as the DFT code divides it among the atoms, and another division would give other shares.", "zero_of_the_shifts": "The blank only adds HfO₂ to HfO₂, which should shift nothing, yet its vacuum step lies 0.26 ± 0.05 V from that of the stack with no layer, for an unknown cause. So the zero of these shifts is unsure by about that much, and those from the blank were mostly more negative than the measured ones.", "threshold_shift_of_all_cells_V": {"mean": -1.638, "standard_error": 0.102, "cells": 123, "mean_from_the_stack_with_no_layer": -1.373}, "r2SCAN": {"vacuum_step_hafnia_less_silica_eV": 0.361, "slab_gap_eV": 3.206, "highest_filled_state_shares": {"O": 0.92, "Si": 0.0, "Hf": 0.05, "Rb": 0.03, "Ge": 0.0}, "lowest_empty_state_shares": {"O": 0.62, "Si": 0.37, "Hf": 0.0, "Rb": 0.01, "Ge": 0.0}, "threshold_shift_V": -1.98, "largest_force_left_eV_per_angstrom": 0.067, "dopants": {"Ge": {"effective_coordination_number": 4.34, "oxygen_bond_angstrom": 1.802, "share_of_its_oxygens_on_Si": 0.0, "share_of_its_oxygens_on_Hf": 0.89}, "Rb": {"effective_coordination_number": 5.54, "oxygen_bond_angstrom": 2.952, "share_of_its_oxygens_on_Si": 0.52, "share_of_its_oxygens_on_Hf": 0.52}}, "Si_O_Si_bridges": 46, "oxygens_on_one_Si": 4, "O_O_bonds": 0}, "structure_from_the_learned_potentials": {"cell_angstrom": [10.5, 10.5, 30.0], "elements": "O O O O O O Si Si O Si Si O Si Si O O O Si O O O O O Si O Si O O O O O O Si O O Si Si Si O Si O O O O Si O O O Si O O Si Si Si O Si O O O Si O Si O O O Si O O O Si O O O Hf O Hf O O Hf O O O O O Hf Hf O O O O O O Hf O Hf O O O O Hf O O O O O O Hf Hf Hf Hf O O Hf O O O Hf Hf O O O Hf O O O Hf Hf Hf O Hf O O O Hf Hf O O Hf O O O O O Hf O Rb O O Rb O Rb Rb O Ge Rb Ge O O Rb", "tags": "010010110101110000001111100001100101110110010101000011100010001111111111211221122212122212112112111122211112121122222122212122222121121112112111111111111111111", "positions_angstrom": [[6.141, 8.973, 7.659], [10.312, 3.716, 12.416], [9.391, 1.949, 9.419], [10.166, 5.298, 6.613], [0.859, 7.697, 10.202], [6.963, 2.756, 8.772], [8.347, 3.196, 9.505], [0.811, 9.866, 13.316], [1.742, 6.793, 5.841], [4.56, 8.769, 10.796], [8.683, 5.002, 7.219], [8.916, 0.47, 11.442], [8.728, 3.604, 12.495], [4.641, 0.154, 14.675], [5.403, 3.307, 6.814], [3.148, 7.397, 8.018], [1.824, 9.548, 8.342], [3.17, 6.574, 6.613], [3.683, 3.306, 8.792], [4.172, 9.455, 9.409], [6.018, 9.076, 11.457], [8.328, 2.252, 13.343], [9.074, 6.822, 11.429], [3.347, 3.321, 10.4], [4.406, 7.132, 10.672], [0.199, 6.823, 6.364], [8.494, 9.266, 6.935], [4.538, 7.1, 5.885], [6.724, 8.22, 5.364], [3.504, 1.811, 11.049], [1.896, 3.92, 10.795], [7.877, 6.436, 6.998], [0.592, 8.653, 8.929], [0.98, 6.04, 12.183], [10.077, 9.801, 9.413], [9.046, 0.424, 9.854], [0.136, 7.286, 11.594], [6.504, 8.996, 13.018], [7.638, 0.006, 9.174], [7.722, 6.328, 12.16], [5.264, 9.247, 14.043], [3.407, 5.007, 6.865], [8.854, 4.558, 8.793], [2.282, 4.082, 13.456], [5.357, 8.448, 6.302], [8.032, 4.985, 13.077], [4.016, 9.436, 6.644], [3.844, 0.954, 13.482], [8.147, 7.855, 6.153], [7.968, 3.675, 6.534], [6.979, 1.038, 6.826], [7.304, 10.127, 7.647], [3.075, 0.6, 12.087], [5.205, 5.726, 10.299], [7.547, 10.15, 13.427], [4.506, 4.257, 7.781], [0.11, 7.644, 7.766], [5.345, 5.358, 8.694], [7.134, 7.485, 13.17], [3.329, 9.028, 8.093], [9.567, 7.525, 5.385], [6.842, 2.643, 7.162], [8.022, 3.444, 11.054], [10.02, 0.286, 13.861], [3.519, 9.544, 11.765], [8.71, 0.685, 13.006], [4.455, 4.436, 10.988], [1.82, 9.39, 14.39], [6.64, 5.937, 11.018], [1.308, 4.404, 12.281], [0.115, 8.6, 12.521], [1.476, 0.479, 12.249], [10.363, 3.567, 24.634], [5.264, 0.878, 17.217], [10.41, 7.758, 20.388], [10.361, 10.258, 23.109], [5.112, 9.139, 22.821], [6.89, 5.563, 20.811], [4.948, 6.241, 20.41], [5.111, 6.417, 22.622], [5.112, 3.888, 22.812], [6.86, 3.568, 24.632], [3.114, 10.34, 21.014], [8.611, 9.143, 22.816], [5.343, 1.799, 20.504], [6.861, 5.006, 23.102], [10.364, 6.374, 24.574], [10.359, 1.124, 24.586], [8.878, 2.728, 18.846], [1.61, 9.138, 22.817], [10.416, 5.278, 21.022], [10.132, 8.664, 17.28], [1.611, 7.665, 24.206], [7.163, 2.686, 20.894], [3.168, 3.986, 19.139], [8.612, 3.893, 22.82], [2.138, 8.395, 19.139], [1.498, 2.868, 18.796], [1.23, 0.346, 18.725], [6.814, 9.507, 19.177], [5.119, 1.167, 22.625], [8.611, 6.42, 22.619], [3.358, 8.814, 24.636], [6.794, 0.117, 20.91], [5.239, 8.159, 19.561], [1.517, 5.392, 18.973], [7.172, 3.898, 19.142], [1.611, 2.419, 24.21], [8.744, 6.569, 20.498], [5.111, 7.667, 24.209], [4.215, 5.824, 18.469], [8.684, 10.446, 19.059], [10.364, 5.004, 23.103], [3.362, 6.371, 24.578], [1.616, 6.415, 22.62], [10.36, 8.815, 24.633], [3.361, 10.252, 23.108], [0.001, 9.322, 18.991], [6.861, 6.374, 24.577], [6.862, 8.816, 24.634], [8.612, 1.172, 22.625], [1.575, 1.313, 20.393], [1.613, 3.886, 22.816], [7.861, 7.876, 19.353], [3.363, 3.565, 24.633], [3.362, 5.004, 23.103], [8.611, 7.67, 24.204], [5.113, 2.42, 24.207], [3.364, 1.123, 24.577], [8.76, 1.368, 20.508], [1.608, 1.165, 22.628], [3.453, 7.628, 21.034], [6.554, 9.921, 17.247], [6.862, 10.258, 23.11], [10.444, 3.992, 19.42], [10.385, 0.028, 21.01], [6.268, 1.973, 18.582], [8.612, 2.42, 24.211], [4.614, 5.755, 15.542], [10.446, 2.57, 20.847], [6.866, 1.125, 24.585], [3.376, 2.363, 20.432], [6.576, 4.658, 17.373], [1.669, 6.738, 20.493], [8.82, 5.252, 18.976], [8.85, 0.808, 16.47], [5.2, 3.925, 19.839], [3.978, 3.4, 17.294], [8.001, 7.08, 16.476], [5.762, 1.216, 15.233], [5.08, 3.607, 13.749], [2.158, 7.78, 16.526], [4.658, 0.046, 19.072], [3.642, 9.074, 19.886], [3.316, 6.964, 13.559], [4.886, 4.956, 17.0], [3.814, 10.437, 16.053], [3.235, 5.175, 20.946], [1.84, 2.007, 15.697]]}, "structure_after_r2SCAN": {"cell_angstrom": [10.5, 10.5, 30.0], "elements": "O O O O O O Si Si O Si Si O Si Si O O O Si O O O O O Si O Si O O O O O O Si O O Si Si Si O Si O O O O Si O O O Si O O Si Si Si O Si O O O Si O Si O O O Si O O O Si O O O Hf O Hf O O Hf O O O O O Hf Hf O O O O O O Hf O Hf O O O O Hf O O O O O O Hf Hf Hf Hf O O Hf O O O Hf Hf O O O Hf O O O Hf Hf Hf O Hf O O O Hf Hf O O Hf O O O O O Hf O Rb O O Rb O Rb Rb O Ge Rb Ge O O Rb", "tags": "010010110101110000001111100001100101110110010101000011100010001111111111211221122212122212112112111122211112121122222122212122222121121112112111111111111111111", "positions_angstrom": [[6.141, 8.973, 7.659], [10.323, 3.732, 12.379], [9.391, 1.949, 9.419], [10.166, 5.298, 6.613], [0.877, 7.692, 10.188], [6.963, 2.756, 8.772], [8.347, 3.194, 9.509], [0.822, 9.863, 13.344], [1.742, 6.793, 5.841], [4.55, 8.774, 10.81], [8.683, 5.002, 7.219], [8.93, 0.468, 11.449], [8.742, 3.607, 12.487], [4.672, 0.094, 14.75], [5.403, 3.307, 6.814], [3.148, 7.397, 8.018], [1.824, 9.548, 8.342], [3.17, 6.574, 6.613], [3.683, 3.306, 8.792], [4.172, 9.455, 9.409], [6.01, 9.094, 11.456], [8.352, 2.259, 13.339], [9.105, 6.827, 11.422], [3.369, 3.321, 10.417], [4.412, 7.133, 10.674], [0.199, 6.823, 6.364], [8.494, 9.266, 6.935], [4.538, 7.1, 5.885], [6.724, 8.22, 5.364], [3.531, 1.823, 11.098], [1.911, 3.92, 10.781], [7.877, 6.436, 6.998], [0.592, 8.653, 8.929], [1.016, 6.046, 12.181], [10.077, 9.801, 9.413], [9.047, 0.423, 9.864], [0.17, 7.288, 11.594], [6.502, 8.991, 13.016], [7.638, 0.006, 9.174], [7.747, 6.332, 12.142], [5.269, 9.198, 14.052], [3.407, 5.007, 6.865], [8.854, 4.558, 8.793], [2.305, 4.074, 13.438], [5.357, 8.448, 6.302], [8.05, 4.99, 13.059], [4.016, 9.436, 6.644], [3.906, 0.922, 13.54], [8.147, 7.855, 6.153], [7.968, 3.675, 6.534], [6.979, 1.038, 6.826], [7.304, 10.127, 7.647], [3.106, 0.611, 12.149], [5.217, 5.73, 10.306], [7.529, 10.163, 13.408], [4.506, 4.257, 7.781], [0.11, 7.644, 7.766], [5.345, 5.358, 8.694], [7.146, 7.486, 13.14], [3.329, 9.028, 8.093], [9.567, 7.525, 5.385], [6.842, 2.643, 7.162], [8.02, 3.44, 11.052], [10.009, 0.257, 13.875], [3.509, 9.555, 11.769], [8.713, 0.685, 13.017], [4.48, 4.435, 10.992], [1.799, 9.365, 14.437], [6.667, 5.95, 10.992], [1.326, 4.405, 12.269], [0.156, 8.614, 12.499], [1.507, 0.501, 12.32], [10.38, 3.3, 24.816], [5.307, 0.604, 17.374], [10.425, 7.476, 20.571], [10.379, 9.99, 23.291], [5.129, 8.872, 23.004], [6.913, 5.292, 20.981], [4.972, 5.98, 20.613], [5.128, 6.15, 22.805], [5.13, 3.62, 22.995], [6.877, 3.301, 24.814], [3.163, 10.084, 21.186], [8.629, 8.875, 22.998], [5.349, 1.547, 20.693], [6.879, 4.739, 23.285], [10.381, 6.106, 24.756], [10.377, 0.857, 24.768], [8.881, 2.454, 19.023], [1.628, 8.87, 22.999], [10.427, 5.002, 21.202], [10.175, 8.432, 17.46], [1.628, 7.398, 24.388], [7.169, 2.425, 21.052], [3.178, 3.736, 19.313], [8.63, 3.625, 23.002], [2.15, 8.118, 19.345], [1.513, 2.594, 18.967], [1.261, 0.06, 18.915], [6.838, 9.243, 19.346], [5.136, 0.899, 22.807], [8.629, 6.153, 22.802], [3.376, 8.546, 24.818], [6.789, -0.146, 21.069], [5.28, 7.9, 19.79], [1.523, 5.115, 19.162], [7.176, 3.641, 19.304], [1.629, 2.151, 24.393], [8.763, 6.291, 20.682], [5.128, 7.399, 24.391], [4.22, 5.615, 18.672], [8.697, 10.181, 19.241], [10.381, 4.737, 23.285], [3.379, 6.104, 24.76], [1.633, 6.148, 22.802], [10.377, 8.548, 24.815], [3.379, 9.984, 23.29], [0.018, 9.048, 19.201], [6.878, 6.107, 24.759], [6.879, 8.548, 24.817], [8.63, 0.905, 22.807], [1.6, 1.043, 20.572], [1.631, 3.618, 22.998], [7.882, 7.617, 19.548], [3.38, 3.298, 24.815], [3.38, 4.736, 23.285], [8.628, 7.403, 24.387], [5.13, 2.153, 24.389], [3.381, 0.856, 24.76], [8.771, 1.107, 20.691], [1.625, 0.898, 22.81], [3.47, 7.363, 21.234], [6.591, 9.653, 17.389], [6.879, 9.991, 23.292], [10.456, 3.714, 19.607], [10.405, -0.244, 21.184], [6.249, 1.722, 18.727], [8.629, 2.152, 24.394], [4.62, 5.618, 15.733], [10.461, 2.296, 21.023], [6.883, 0.858, 24.767], [3.388, 2.109, 20.6], [6.562, 4.453, 17.558], [1.69, 6.464, 20.685], [8.845, 4.992, 19.143], [8.978, 0.429, 16.635], [5.209, 3.668, 20.009], [3.944, 3.252, 17.43], [8.083, 6.8, 16.752], [5.81, 1.081, 15.373], [5.109, 3.551, 13.909], [2.309, 7.88, 16.685], [4.65, -0.25, 19.179], [3.667, 8.794, 20.076], [3.326, 6.885, 13.723], [4.876, 4.796, 17.188], [3.823, 10.315, 16.099], [3.251, 4.916, 21.123], [1.871, 1.93, 15.922]]}, "run_times": ["melt and quench of 2 cells with the learned potential PET-MAD, 64 runs (159 atoms): 2,054 to 6,371 s each on 4 vCPUs (AMD EPYC, Intel Xeon).", "r²SCAN relaxation, 125 runs (159 atoms): 105 to 773 s each on 16 vCPUs (AMD EPYC, Intel Xeon).", "HSE06 single point, 4 runs (159 atoms): 440 to 1,208 s each on 16 vCPUs (AMD EPYC, Intel Xeon)."]}